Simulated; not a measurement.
{"formula": "Ba2Cr2Ti4O13", "space_group": "C2/m", "property": "band gap and magnetic moments under pressure", "method": {"name": "r²SCAN+U (U = 1 eV on Cr and 1.4 eV on Ti), from cells of slightly less and more volume with the shape and atoms relaxed, at 0 K", "program": "dft", "known_error": "In our tests of r²SCAN on nine mostly stiff crystals without moments, the gap's dE/d ln V was on average 1.0 eV from the measured one and its dE/dP 7 meV per GPa, though a soft crystal's error per GPa can be many times that, and those tests say nothing of a magnet's slopes."}, "notes": ["The remaining notes are on the crystal's structure and ground state.", "In our tests on oxides, the gap in r²SCAN with a U missed measured ones by 0.5 eV on average, and was about as often too wide as too narrow.", "r²SCAN+U can choose the wrong magnetic order, or give one to a crystal that really has none."], "values": {"gap_slope_with_pressure_meV_per_GPa": -11.7, "gap_slope_with_log_volume_eV": 1.59, "least_direct_gap_slope_with_log_volume_eV": 1.47, "log_moment_slope_with_log_volume": 0.13, "hydrostatic_bulk_modulus_GPa": 136}, "structure": {"cell": {"a": 14.934, "b": 3.912, "c": 9.143, "beta": 98.17}, "sites": [["Ba", "4i", 0.4472, 0, 0.228], ["Cr", "4i", 0.2437, 0, 0.7592], ["Ti", "4i", 0.1245, 0, 0.0876], ["Ti", "4i", 0.1665, 0, 0.4364], ["O", "2a", 0, 0, 0], ["O", "4i", 0.0686, 0, 0.3009], ["O", "4i", 0.1297, 0, 0.6176], ["O", "4i", 0.1697, 0, 0.9169], ["O", "4i", 0.2385, 0, 0.2441], ["O", "4i", 0.3009, 0, 0.5715], ["O", "4i", 0.3666, 0, 0.8841]], "relaxed_in": "r²SCAN+U (U = 1 eV on Cr and 1.4 eV on Ti)", "starting_structure": "a calculated one from the Materials Project"}, "ground_state": {"method": "r²SCAN+U", "program": "dft", "energy_above_hull_meV_per_atom": 1, "band_gap_eV": 2.45, "magnetic_order": "antiferromagnetic"}, "notes_on_the_results": {"notes": ["With 2% less and more volume (steps of 0.02 in ln V), and the shape and atoms relaxed, in the same magnetic order, the pressure changes by +2.84 and −2.62 GPa, which is a bulk modulus of 136 GPa. Each 1% of volume changes a by 0.55%, b by 0.17% and c by 0.30%, and the angles too.", "The r²SCAN+U gap changes by −31 meV when squeezed and by +32 meV when stretched, so dE/d ln V is 1.59 eV and dE/dP is −11.7 meV per GPa.", "The least direct gap changes by −29 meV when squeezed and by +30 meV when stretched, so its dE/d ln V is 1.47 eV and its dE/dP is −10.8 meV per GPa.", "The integral of the spin density's size, which is 0.30 μB per atom, changes by −0.26% when squeezed and by +0.27% when stretched, so d ln m/d ln V is 0.13."]}, "run_times": {"this_property": ["r²SCAN+U relaxation in a fixed cell, 9 runs (42 atoms, 72 k-points, spin-polarised): from 96 s (2 steps) to 4.9 min (7 steps) on 16 vCPUs (AMD EPYC), summing to 28 min.", "r²SCAN+U single point with band energies, 3 runs (42 atoms, 72 k-points, spin-polarised): from 85 s (bands at 41 k-points) to 1.7 min (bands at 53 k-points) on 16 vCPUs (AMD EPYC), summing to 4.7 min.", "Together these used 8.7 vCPU-hours."]}}